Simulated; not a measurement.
{"formula": "Li8CeS6", "space_group": "R-3", "property": "electric field gradients and quadrupole couplings", "method": {"name": "r²SCAN", "program": "dft", "known_error": "In our tests on 74 crystals, 83 quadrupole couplings of various elements lay typically 10% from the measured ones, and within 25% four times in five, though small ones can be far off."}, "notes": ["The gradients are for atoms at rest. Vzz is the tensor's principal value of largest size. A coupling is the size of eQVzz/h, for the isotope's tabulated quadrupole moment Q (Stone, IAEA, INDC(NDS)-0833, 2021). A site's number counts its element's sites in the structure's order.", "Spin–orbit coupling is left out, which can move the gradients at and beside Ce. In our tests it moved some heavy elements' by next to nothing, and Bi's in Bi₂Se₃ by over half.", "The remaining notes are on the crystal's structure and ground state.", "r²SCAN leaves the 4f electron of trivalent Ce at the Fermi level, which can make an insulator a metal. A partly filled 4f shell has several states in r²SCAN, and a calculation can end in one that is up to 0.1 eV per atom above the lowest.", "The gap in r²SCAN is typically 20 to 30% too narrow, by our tests."], "caution": "The crystal's structure or ground state is in some doubt; see the notes after the results.", "values": {"sites": {"Li1": {"Vzz_1e21_V_per_m2": 0.016, "asymmetry": 0.0, "Vzz_axis": "along c", "isotope": "7Li", "quadrupole_coupling_size_MHz": 0.015, "highest_NQR_line_MHz": 0.008}, "Li2": {"Vzz_1e21_V_per_m2": -0.026, "asymmetry": 0.54, "Vzz_axis": "at 24° to its shortest bond (to S)", "isotope": "7Li", "quadrupole_coupling_size_MHz": 0.025, "highest_NQR_line_MHz": 0.013}, "Ce": {"Vzz_1e21_V_per_m2": -1.27, "asymmetry": 0.0}, "S": {"Vzz_1e21_V_per_m2": -0.82, "asymmetry": 0.45, "isotope": "33S", "quadrupole_coupling_size_MHz": 1.37, "highest_NQR_line_MHz": 0.709}}}, "structure": {"cell": {"a": 6.846, "c": 19.334}, "sites": [["Li", "6c", 0, 0, 0.3376], ["Li", "18f", 0.0079, 0.351, 0.8769], ["Ce", "3a", 0, 0, 0], ["S", "18f", 0.0052, 0.3268, 0.0817]], "relaxed_in": "r²SCAN", "starting_structure": "a calculated one from the Alexandria database"}, "ground_state": {"method": "r²SCAN", "program": "dft", "energy_above_hull_meV_per_atom": 9, "magnetic_order": "none"}, "notes_on_the_results": {"notes": ["The remaining notes are on the crystal's structure and ground state.", "Its Ce comes out tetravalent, with no moment, which is doubtful in a compound without N, O, F or Cl: in our tests Ce was trivalent in all 30 such compounds that had a gap and a measured structure, though most of their formulas ask for that. So the real crystal, if it exists, may have moments on Ce, and then a narrower gap or none, whatever the method's usual error."]}, "run_times": {"this_property": ["r²SCAN single point with electric field gradients (15 atoms, 196 k-points): 25 s on 4 vCPUs (Intel Xeon)."]}}